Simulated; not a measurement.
{"formula": "C13H10I2N2O", "space_group": "C2/c", "property": "refractive index and optical absorption", "method": {"name": "r²SCAN+rVV10 by independent particles, moved to HSE06's gap, without excitons, local fields, phonons or spin–orbit coupling", "program": "dft", "known_error": "In our tests on three crystals of molecules or rare-gas atoms the refractive index was 6 to 9% too high, partly because their relaxed cells are denser than the measured ones."}, "notes": ["Local fields, which are strong in a molecule or a molecular ion, would lower the index most along its bonds, and can halve the birefringence, though they hardly changed a carbonate's. If p, d or f levels of I form a band edge, spin–orbit coupling mixes them, which can brighten a weak or forbidden transition, though not one that parity forbids.", "The onsets rest on HSE06's gap, which is too narrow in such crystals, and leave out excitons, which lower a real edge and so take back much of that error, or reverse it. In our two tests, that gap lay 0.3 and 0.4 eV above the measured edge of absorption.", "The remaining notes are on the crystal's structure and ground state.", "In a crystal of molecules, the gap in r²SCAN+rVV10 was typically 35 to 45% narrower than by G₀W₀ in our tests."], "structure": {"cell": {"a": 28.947, "b": 4.618, "c": 9.639, "beta": 92.48}, "sites": [["C", "4e", 0, 0.1451, 0.25], ["C", "8f", 0.066, 0.3244, 0.4913], ["C", "8f", 0.0713, 0.1036, 0.3945], ["C", "8f", 0.1042, 0.4343, 0.5656], ["C", "8f", 0.1152, -0.0098, 0.3753], ["C", "8f", 0.1478, 0.3194, 0.5446], ["C", "8f", 0.1535, 0.0967, 0.4502], ["H", "8f", 0.0337, 0.2324, 0.7985], ["H", "8f", 0.032, 0.4075, 0.5111], ["H", "8f", 0.0998, 0.3933, 0.1402], ["H", "8f", 0.1195, 0.1824, 0.801], ["H", "8f", 0.1874, 0.0071, 0.4336], ["O", "4e", 0, 0.4135, 0.25], ["N", "8f", 0.0333, 0.016, 0.8189], ["I", "8f", 0.2057, 0.4835, 0.658]], "relaxed_in": "r²SCAN+rVV10", "starting_structure": "a measured one from the Crystallography Open Database"}, "values": {"refractive_index_at_long_wavelengths": 1.91, "electronic_permittivity": 3.66, "refractive_index_at_589_nm": 1.98, "refractive_index_at_589_nm_by_polarisation": {"at 27° from c": 1.77, "along b": 1.89, "at 29° from a": 2.25}, "birefringence_at_long_wavelengths": 0.419, "birefringence_at_589_nm": 0.486, "abbe_number": 18, "onset_of_direct_absorption_at_1_per_μm_eV": 4.3, "onset_above_band_gap_eV": 0.11, "onset_of_direct_absorption_at_10_per_μm_eV": 4.37, "direct_absorption_at_589_nm_per_μm": 0, "efficiency_of_an_ideal_solar_cell_0.5_μm_thick_by_direct_absorption_percent": 0.0}, "ground_state": {"method": "r²SCAN+rVV10", "program": "dft", "energy_above_hull_meV_per_atom": 269, "magnetic_order": "none"}, "notes_on_the_results": {"notes": ["Every transition is moved up by 0.73 eV, which makes the least direct gap 4.19 eV, as in HSE06. That is also its band gap, to within 0.02 eV.", "The transition across r²SCAN+rVV10's least direct gap, at Γ, is forbidden or nearly so: its Kane energy 2|p|²/m is under 0.01 eV. The first transition at that point whose mean Kane energy is 1 eV or more lies 0.20 eV higher.", "The polarisations' onsets lie close together: their spread, from where one reaches 1 per μm to where all do, is 0.08 eV.", "Up to 11 eV, the mean ε₂, smoothed by 0.1 eV, has peaks of 4.6 at 4.6 eV, 3.9 at 5.3 eV, 3.4 at 7.6 eV and 2.7 at 8.8 eV.", "The remaining notes are on the crystal's structure and ground state.", "Its volume ends 6% smaller than in the measured structure from which it began. The calculation leaves out thermal and zero-point expansion."]}, "run_times": {"this_property": ["HSE06 single point with band energies (56 atoms, 10 k-points, bands at 7 k-points): 30 s on 16 vCPUs (AMD EPYC).", "r²SCAN+rVV10 single point with independent-particle optics (56 atoms, 36 k-points, 259 bands, k·p interpolation between the k-points): 31 s on 16 vCPUs (AMD EPYC).", "r²SCAN+rVV10 single point with independent-particle optics (56 atoms, 36 k-points, 1 k-point for the optics, 82 empty bands): 19 s on 16 vCPUs (AMD EPYC).", "Together these used 21 vCPU-minutes."]}}